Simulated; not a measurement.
{"conductor": "Cu (fcc)", "space_group": "Fm-3m (225)", "shape": "a free-standing wire along [100]", "atoms_in_the_bare_cut's_repeat": "Cu69", "nominal_diameter_nm_at_r²SCAN's_lattice": 1.68, "series": ["The wires of Cu (fcc) along [100]"], "about": "The ballistic conductance counts the channels that are open along the current, with the atoms at rest. It's the most that this perfect periodic structure could pass, with ideal contacts, and isn't a resistivity: a real line conducts far less once it's longer than a mean free path, and roughness can scatter its surface's states most.", "method": "Plane-wave PAW DFT in VASP, in r²SCAN, PBEsol and RPBE, at 450 eV, with the datasets Cu, about 11 Å of vacuum and no dipole correction. The structure is r²SCAN's, and in PBEsol and RPBE it's scaled evenly to that method's own bulk volume, without being relaxed again. The self-consistent run, which gives the work function, has a Gaussian smearing of 0.06 eV, and k-points that span 60 Å or more. In its fixed potential we took the bands and their slopes at 54 k-points in r²SCAN, on a mesh that is 3 times as fine near the Fermi level. Our own script then continued each level linearly across its cell of that mesh, found the chemical potential at 300 K, and averaged the number of open channels over the electrons' energies. The bulk's values are calculated likewise, along the same direction. The nominal diameter and cross-section are those of a cylinder that holds the conductor's atoms at the bulk's mean volume for an atom. The excess energy is at 0 K, over as much of the bulk crystal as its atoms make. 1 fΩ m² is 10⁻¹⁵ Ω m², and one quantum is 77.5 µS.", "structure_found_by": "Of the round cuts of about this diameter through the crystal, we took the one that breaks the fewest bonds for its girth, by a count of bonds and not by DFT. It keeps r²SCAN's bulk lattice along its axis, in the shortest repeat. PBEsol relaxed all its atoms, both as cut and from a shaken start with no symmetry. The shaken one ended no lower, to within 17 meV, so r²SCAN then relaxed the other. Longer repeats and other packings weren't searched, so it needn't be the lowest form, and a real wire might reconstruct or break up. r²SCAN's relaxation has 0.1 eV of smearing, and k-points that span 40 Å or more. With those it also tried a start with parallel moments and one with mixed signs. No moment of 0.1 μB stayed that lowers the cell by 3 meV, so the final runs start with no spin.", "tests": "Our sums gave free electrons' exact conductance within 1% in one, two and three dimensions, but they can miscount at a node or a small gap, usually upwards, unless the mesh there is very fine. Several metals' bulk conductances are within about 1% of those that a second code, our DFT code, gave by another method, and CoSi's and CuAl2's within 3%. A finer mesh moved most tested bulks' by at most about 1%. In six wires, of Cu, Ru, Mo, NiAl, CoSi and NbAs, a cutoff of 600 eV, 5 Å more vacuum or denser k-points in the self-consistent run moved r²SCAN's conductance by at most 1.3%, its excess energy by 0.2% and its work function by 0.09 eV (2%). Two other settings matter more. ", "lab_check": "The conductance hasn't been checked against measurements. The work functions missed our check, on 24 clean faces of ten elements, in films of 1.5 nm or more, against Derry, Kern and Worth's recommended values (as arXiv:1902.07811 quotes them). On average r²SCAN's were 0.28 eV (5.9%) off, PBEsol's 0.20 eV (4.2%) and RPBE's 0.41 eV (8.7%), mostly too low, where our mark was 5%. Their changes between faces were 38 to 43% off, against a mark of 35%, though about 89% had the right sign.", "results": {"r²SCAN": {"ballistic_conductance_along": {"[100]": {"in_quanta_of_2e2_over_h": 25.8, "per_area_of_the_cross_section_per_fOhm_m2": 0.906, "the_bulk's_per_fOhm_m2": 1.11, "over_the_bulk's": 0.819, "quanta_with_the_chemical_potential_shifted_by_eV": {"-0.2": 27.6, "-0.1": 25.1, "+0.1": 27.3, "+0.2": 27.6}, "conductivity_over_the_bulk's_if_all_states_had_one_lifetime": 0.659}}, "density_of_states_at_the_chemical_potential_per_eV_and_atom_of_the_conductor": 0.31, "the_bulk's_density_of_states": 0.282, "work_function_eV": 4.3, "excess_energy_eV_per_atom": 0.319, "excess_energy_per_nominal_surface_J_m2": 1.88}, "PBEsol": {"lengths_scaled_by": 0.9966, "ballistic_conductance_along": {"[100]": {"in_quanta_of_2e2_over_h": 25.9, "per_area_of_the_cross_section_per_fOhm_m2": 0.916, "the_bulk's_per_fOhm_m2": 1.12, "over_the_bulk's": 0.82, "quanta_with_the_chemical_potential_shifted_by_eV": {"-0.2": 27.6, "-0.1": 25.8, "+0.1": 27.3, "+0.2": 27.4}, "conductivity_over_the_bulk's_if_all_states_had_one_lifetime": 0.651}}, "density_of_states_at_the_chemical_potential_per_eV_and_atom_of_the_conductor": 0.328, "the_bulk's_density_of_states": 0.295, "work_function_eV": 4.41, "excess_energy_eV_per_atom": 0.33, "excess_energy_per_nominal_surface_J_m2": 1.95}, "RPBE": {"lengths_scaled_by": 1.0272, "ballistic_conductance_along": {"[100]": {"in_quanta_of_2e2_over_h": 26.3, "per_area_of_the_cross_section_per_fOhm_m2": 0.875, "the_bulk's_per_fOhm_m2": 1.05, "over_the_bulk's": 0.833, "quanta_with_the_chemical_potential_shifted_by_eV": {"-0.2": 25.7, "-0.1": 25.3, "+0.1": 27.4, "+0.2": 26.6}, "conductivity_over_the_bulk's_if_all_states_had_one_lifetime": 0.664}}, "density_of_states_at_the_chemical_potential_per_eV_and_atom_of_the_conductor": 0.348, "the_bulk's_density_of_states": 0.309, "work_function_eV": 4.12, "excess_energy_eV_per_atom": 0.24, "excess_energy_per_nominal_surface_J_m2": 1.34}}, "agreement_on_the_conductance_per_area": {"[100]": {"range_across_methods_as_percent_of_their_mean": 5, "it_is": "below the bulk's in every method"}}, "inside_the_wire": {"about": "In r²SCAN. The shares of the conductance along [100] weigh each state by its projections on the atoms' spheres, which favour d orbitals.", "a_bond_joins_atoms_of_the_ideal_cut_within_A": 3.03, "percent_of_the_bulk's_bonds_lost": 15, "mean_change_in_a_bond's_length_percent": -0.6, "widest_distance_across_between_nuclei_A": 15.7, "percent_of_atoms_that_lost_a_bond": 46, "percent_of_the_conductance_on_those": 44}, "structure_in_r²SCAN": {"repeat_A": [[3.5756, 0.0, 0.0]], "currents'_directions": {"[100]": [1.0, 0.0, 0.0]}, "atoms_A": [["Cu", 0.0, 6.75, 11.691], ["Cu", 1.788, 8.01, 10.43], ["Cu", 1.788, 5.49, 12.952], ["Cu", 1.788, 8.011, 12.953], ["Cu", 1.788, 5.489, 10.429], ["Cu", 0.0, 9.278, 11.692], ["Cu", 0.0, 6.75, 9.166], ["Cu", 0.0, 6.75, 14.217], ["Cu", 0.0, 4.222, 11.69], ["Cu", 0.0, 9.281, 9.166], ["Cu", 0.0, 4.219, 14.217], ["Cu", 0.0, 9.28, 14.219], ["Cu", 0.0, 4.22, 9.164], ["Cu", 1.788, 8.01, 7.906], ["Cu", 1.788, 5.491, 15.476], ["Cu", 1.788, 10.538, 10.432], ["Cu", 1.788, 5.491, 7.905], ["Cu", 1.788, 8.009, 15.478], ["Cu", 1.788, 2.962, 12.95], ["Cu", 1.788, 10.538, 12.953], ["Cu", 1.788, 2.962, 10.43], ["Cu", 0.0, 11.795, 11.692], ["Cu", 0.0, 6.749, 6.655], ["Cu", 0.0, 6.751, 16.728], ["Cu", 0.0, 1.705, 11.69], ["Cu", 1.788, 10.538, 7.904], ["Cu", 1.788, 2.962, 15.479], ["Cu", 1.788, 10.537, 15.481], ["Cu", 1.788, 2.963, 7.901], ["Cu", 0.0, 11.796, 9.163], ["Cu", 0.0, 9.282, 6.653], ["Cu", 0.0, 4.218, 16.73], ["Cu", 0.0, 1.704, 14.219], ["Cu", 0.0, 11.796, 14.222], ["Cu", 0.0, 4.218, 6.65], ["Cu", 0.0, 9.282, 16.732], ["Cu", 0.0, 1.704, 9.161], ["Cu", 1.788, 13.11, 10.432], ["Cu", 1.788, 8.011, 5.337], ["Cu", 1.788, 5.489, 18.046], ["Cu", 1.788, 0.39, 12.951], ["Cu", 1.788, 13.11, 12.952], ["Cu", 1.788, 5.491, 5.335], ["Cu", 1.788, 8.009, 18.048], ["Cu", 1.788, 0.39, 10.431], ["Cu", 0.0, 11.786, 6.66], ["Cu", 0.0, 1.714, 16.722], ["Cu", 0.0, 11.784, 16.725], ["Cu", 0.0, 1.716, 6.657], ["Cu", 1.788, 13.011, 7.917], ["Cu", 1.788, 10.519, 5.433], ["Cu", 1.788, 2.981, 17.95], ["Cu", 1.788, 0.489, 15.466], ["Cu", 1.788, 13.011, 15.467], ["Cu", 1.788, 0.489, 7.916], ["Cu", 1.788, 2.982, 5.428], ["Cu", 1.788, 10.518, 17.955], ["Cu", 0.0, 14.253, 11.691], ["Cu", 0.0, 6.752, 4.202], ["Cu", 0.0, 6.748, 19.181], ["Cu", 0.0, -0.753, 11.692], ["Cu", 0.0, 9.258, 4.243], ["Cu", 0.0, 4.242, 19.139], ["Cu", 0.0, 14.206, 9.175], ["Cu", 0.0, 4.244, 4.242], ["Cu", 0.0, 9.256, 19.141], ["Cu", 0.0, -0.706, 14.207], ["Cu", 0.0, 14.207, 14.207], ["Cu", 0.0, -0.707, 9.175]]}, "run_times": ["r²SCAN relaxation of a bulk crystal, in VASP (1 atoms): 18 s on 16 vCPUs (AMD EPYC).", "r²SCAN bands of a bulk crystal, in VASP (1 atoms): 175 s on 16 vCPUs (AMD EPYC).", "PBEsol relaxation of a bulk crystal, in VASP, 2 runs (1 atoms): 5 to 10 s each on 16 vCPUs (AMD EPYC).", "PBEsol bands of a bulk crystal, in VASP (1 atoms): 83 s on 16 vCPUs (AMD EPYC).", "RPBE relaxation of a bulk crystal, in VASP, 2 runs (1 atoms): 6 to 14 s each on 16 vCPUs (AMD EPYC).", "RPBE bands of a bulk crystal, in VASP (1 atoms): 78 s on 16 vCPUs (AMD EPYC).", "PBEsol relaxation of a wire, in VASP, 2 runs (69 atoms): 6,840 to 13,300 s each on 32 vCPUs (Intel Xeon).", "r²SCAN relaxation of a wire, in VASP (69 atoms): 5,464 s on 32 vCPUs (AMD EPYC).", "r²SCAN single point of a wire, in VASP, 2 runs (69 atoms): 5,300 to 6,100 s each on 32 vCPUs (AMD EPYC, Intel Xeon).", "r²SCAN bands of a wire, in VASP (69 atoms): 16,157 s on 32 vCPUs (AMD EPYC).", "r²SCAN single point of a bulk crystal, in VASP (1 atoms): 35 s on 16 vCPUs (AMD EPYC).", "PBEsol bands of a wire, in VASP (69 atoms): 12,579 s on 32 vCPUs (AMD EPYC).", "PBEsol single point of a bulk crystal, in VASP (1 atoms): 22 s on 16 vCPUs (AMD EPYC).", "RPBE bands of a wire, in VASP (69 atoms): 13,940 s on 32 vCPUs (AMD EPYC).", "RPBE single point of a bulk crystal, in VASP (1 atoms): 20 s on 16 vCPUs (AMD EPYC)."]}